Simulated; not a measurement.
{"formula": "InSCl", "space_group": "P2_1/c", "property": "refractive index and optical absorption", "method": {"name": "r²SCAN+rVV10 by independent particles, moved to HSE06's gap, without excitons, local fields, phonons or spin–orbit coupling", "program": "dft", "known_error": "In our tests on 54 crystals with direct gaps over 1.2 eV, it missed the refractive index measured below the gap by 3% on average, while Abbe numbers were about a quarter too high, and absorption near the edge was often only half the measured."}, "notes": ["Local fields would lower the index and the absorption most for light polarised perpendicular to its layers. In our tests on four layered semiconductors, that index less the one within the layers was 0.2 to 0.6 too high, so a large birefringence may be half the real one, and a small one many times too small or of the wrong sign.", "The onsets share the error of HSE06's gap. In our tests on 150 semiconductors to which it gave 1 to 4 eV, HSE06 missed the measured gap by 0.3 eV on average, and was up to about 1 eV too narrow in ionic ones.", "The remaining notes are on the crystal's structure and ground state.", "The gap in r²SCAN+rVV10 is typically 20 to 30% too narrow, by our tests."], "caution": "The crystal's structure or ground state is in some doubt; see the notes after the results.", "values": {"refractive_index_at_long_wavelengths": 2.17, "electronic_permittivity": 4.7, "refractive_index_at_589_nm": 2.25, "refractive_index_at_589_nm_by_polarisation": {"at 9° from a": 2.18, "nearly perpendicular to the ab plane": 2.27, "along b": 2.3}, "birefringence_at_long_wavelengths": 0.115, "birefringence_at_589_nm": 0.125, "abbe_number": 20, "onset_of_direct_absorption_at_1_per_μm_eV": 3.57, "onset_above_band_gap_eV": 0.14, "onset_of_direct_absorption_at_10_per_μm_eV": 4.36, "direct_absorption_at_589_nm_per_μm": 0, "efficiency_of_an_ideal_solar_cell_0.5_μm_thick_by_direct_absorption_percent": 1.0}, "structure": {"cell": {"a": 6.441, "b": 7.345, "c": 6.714, "beta": 112.4}, "sites": [["In", "4e", 0.0274, 0.1265, 0.2319], ["S", "4e", 0.2346, 0.122, 0.9741], ["Cl", "4e", 0.256, 0.6225, 0.0156]], "relaxed_in": "r²SCAN+rVV10", "starting_structure": "a calculated one from the Alexandria database"}, "ground_state": {"method": "r²SCAN+rVV10", "program": "dft", "energy_above_hull_meV_per_atom": 0, "magnetic_order": "none"}, "notes_on_the_results": {"notes": ["Every transition is moved up by 0.59 eV, which makes the least direct gap 3.44 eV, as in HSE06. That is also its band gap.", "The transition across r²SCAN+rVV10's least direct gap, at Γ, is allowed: its Kane energy 2|p|²/m is 1.69 eV, as a mean over polarisations.", "Some polarisation reaches 1 per μm at 3.45 eV, and at 3.94 eV all of them do, a spread of 0.49 eV. The first polarisation lies at 6° from a and the last along b, 90° apart.", "Up to 10 eV, the mean ε₂, smoothed by 0.1 eV, has peaks of 7.1 at 6.3 eV, 7.6 at 7.9 eV and 5.2 at 9.1 eV.", "The remaining notes are on the crystal's structure and ground state.", "Learned potentials relaxed some other structures of this formula and put them higher, and DFT didn't calculate them, so one may still be lower."]}, "run_times": {"this_property": ["HSE06 single point with band energies (12 atoms, 45 k-points, bands at 8 k-points): 16 s on 16 vCPUs (AMD EPYC).", "r²SCAN+rVV10 single point with independent-particle optics (12 atoms, 60 k-points, 30-point k-mesh for the optics, 107 bands, k·p interpolation between the k-points): 84 s on 4 vCPUs (Intel Xeon).", "r²SCAN+rVV10 single point with independent-particle optics (12 atoms, 60 k-points, 1 k-point for the optics, 25 empty bands): 34 s on 4 vCPUs (Intel Xeon).", "Together these used 12 vCPU-minutes."]}}